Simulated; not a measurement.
{"formula": "La5ZnSn2", "space_group": "I4/mcm", "property": "orbital make-up of the electronic states", "method": {"name": "r²SCAN, with Löwdin's projections of the states", "program": "our DFT code", "known_error": "In our tests on 61 crystals, our DFT code and VASP agreed within 0.05 eV on a centre and 1 point on a share nine times in ten, but another choice of orbitals often changes a share by 10 to 60% of itself, and typically moves a centre by 0.1 eV, or by 0.3 for an early metal's d and 0.7 for a metal's p."}, "notes": ["Our DFT code projects the states on free atoms' orbitals, made orthogonal by Löwdin's method, and our own script averages over energy, so counts and shares are approximate.", "A shell's centre is the mean energy of the middle 80% of its filled states, over all its element's atoms, and its marks are the means around their 10% and 90% points. Its count includes its share of the bonds, so a formally empty shell has one too.", "In our tests against measurement (in arXiv:1505.05245 and arXiv:2007.11150), r²SCAN put the d states of Zn and Cd 1.6 to 3.2 eV too high.", "Energies are from the Fermi level, and states are counted down to −12 eV, or −17 for La 5d, Zn 3d, Sn 5s and Sn 5p. A shell may have gaps between its marks, so its centre is a mean and needn't be a level. Weight in a distant band can pull a mark far out, and the centre too.", "Densities of states are of both spins, and are converged to about 5%, except beside narrow peaks and in dips. Those at the Fermi level are averaged over about 0.1 eV, so beside a steep edge they take in its tail.", "The rest of the states lies in shells that aren't named, such as most elements' outer s, or in no orbital, as between the atoms. Most metals' empty p shells aren't projected on, so their neighbours' counts and shares take in part of that weight.", "The d shell of La is wide enough to take in part of the neighbours' states, so its weight in the filled states and at the Fermi level can be too high.", "The f shell of La is empty in the free atom, so its count is mixed in from other states, and its weight in the filled states and at the Fermi level depends much on the projection.", "These states are calculated without spin–orbit coupling, which would split Sn 5p."], "caution": "The crystal's structure or ground state is in some doubt; see the notes after the results.", "values": {"filled_shells": {"La 5d": {"electrons_per_atom": 2.3, "centre_eV": -1.41, "lower_mark_eV": -4.5, "upper_mark_eV": -0.3}, "La 4f": {"electrons_per_atom": 0.1, "centre_eV": -1.0, "lower_mark_eV": -3.2, "upper_mark_eV": -0.2}, "Zn 3d": {"electrons_per_atom": 9.9, "centre_eV": -6.85, "lower_mark_eV": -6.9, "upper_mark_eV": -6.8}, "Sn 5s": {"electrons_per_atom": 1.3, "centre_eV": -7.22, "lower_mark_eV": -7.9, "upper_mark_eV": -5.8}, "Sn 5p": {"electrons_per_atom": 2.8, "centre_eV": -1.99, "lower_mark_eV": -3.0, "upper_mark_eV": -0.8}}, "states_at_the_fermi_level_per_eV_per_atom": 0.84, "mean_states_per_eV_per_atom_in_ranges_from_the_fermi_level": {"−1.5 to 0 eV": 0.83, "−0.3 to 0 eV": 0.63, "0 to 0.3 eV": 1.07, "0 to 1.5 eV": 1.39}, "shares_at_the_fermi_level_percent": {"La 5d": 74, "La 4f": 8, "Sn 5p": 5, "Sn 5s": 1, "the rest": 13}, "states_at_the_fermi_level_per_eV_per_atom_of_its_element": {"La 5d": 0.99, "La 4f": 0.11, "Zn 3d": 0.015, "Sn 5s": 0.019, "Sn 5p": 0.16}}, "structure": {"cell": {"a": 8.739, "c": 13.204}, "sites": [["La", "4c", 0, 0, 0], ["La", "16l", 0.1681, 0.6681, 0.1566], ["Zn", "4a", 0, 0, 0.25], ["Sn", "8h", 0.3687, 0.8687, 0]], "relaxed_in": "r²SCAN", "starting_structure": "a guess, made by putting other elements into a known structure and scaling its cell"}, "ground_state": {"method": "r²SCAN", "program": "our DFT code", "energy_above_hull_meV_per_atom": 83, "magnetic_order": "ferromagnetic", "kind_of_order_is_decided_in_this_method": false}, "notes_on_the_results": {"notes": ["Within 1.5 eV of the Fermi level the density of states, per eV and atom and averaged over about 0.1 eV, is highest (2.58) at the upper end of that range. Within 1.5 eV of the Fermi level it is lowest (0.43) at −1.30 eV.", "The remaining notes are on the crystal's structure and ground state.", "The crystal's relaxation moved far from the starting structure.", "The magnetic order is undecided, since a rougher run with opposed spins, which are slight within the atomic spheres, ended near or below parallel spins and wasn't followed up. DFT often gives a metal weak moments that the real one lacks, so this one's may not be real."]}, "run_times": {"this_property": ["Our DFT code, r²SCAN single point with density of states (16 atoms, 6×6×6 k-mesh, 10×10×10 k-mesh for the density of states, spin-polarised): 1.9 min on 16 vCPUs (AMD EPYC)."]}}